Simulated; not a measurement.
{"formula": "K5Bi2F12", "space_group": "C2/m", "property": "orbital make-up of the electronic states", "method": {"name": "r²SCAN, with Löwdin's projections of the states", "program": "our DFT code", "known_error": "In our tests on 61 crystals, our DFT code and VASP agreed within 0.05 eV on a centre and 1 point on a share nine times in ten, but another choice of orbitals often changes a share by 10 to 60% of itself, and typically moves a centre by 0.1 eV, or by 0.3 for an early metal's d and 0.7 for a metal's p."}, "notes": ["Our DFT code projects the states on free atoms' orbitals, made orthogonal by Löwdin's method, and our own script averages over energy, so counts and shares are approximate.", "A shell's centre is the mean energy of the middle 80% of its filled states, over all its element's atoms, and its marks are the means around their 10% and 90% points. Its count includes its share of the bonds, so a formally empty shell has one too.", "What a shell has below the lowest energy that is counted, as in the 2s bands of N, O and F, is left out, so its count can be short.", "Energies are from the Fermi level, and states are counted down to −12 eV, or −17 for K 3p and Bi 6s. A shell may have gaps between its marks, so its centre is a mean and needn't be a level. Weight in a distant band can pull a mark far out, and the centre too.", "Densities of states are of both spins, and are converged to about 5%, except beside narrow peaks and in dips. Those at the Fermi level are averaged over about 0.1 eV, so beside a steep edge they take in its tail.", "The empty d shell of K isn't projected on, though those of Ca, Sr and Ba are. So the other atoms' figures take in part of that weight, and can read up to about a fifth higher than they would beside one of those three.", "The rest of the states lies in shells that aren't named, such as most elements' outer s, or in no orbital, as between the atoms. Most metals' empty p shells aren't projected on, so their neighbours' counts and shares take in part of that weight.", "These states are calculated without spin–orbit coupling, which would split Bi 6p.", "The remaining notes are on the crystal's structure and ground state.", "Without a U, r²SCAN can turn an insulating oxide or halide with moments into a metal.", "r²SCAN can give a metal moments that are too large, or that the real one lacks, and can choose the wrong order."], "caution": "The crystal's structure or ground state is in some doubt; see the notes after the results.", "values": {"filled_shells": {"K 3p": {"electrons_per_atom": 6.0, "centre_eV": -11.44, "lower_mark_eV": -11.9, "upper_mark_eV": -11.0}, "Bi 6s": {"electrons_per_atom": 1.7, "centre_eV": -7.62, "lower_mark_eV": -9.5, "upper_mark_eV": -0.2}, "Bi 6p": {"electrons_per_atom": 1.0, "centre_eV": -4.4, "lower_mark_eV": -4.8, "upper_mark_eV": -3.6}, "F 2p": {"electrons_per_atom": 5.7, "centre_eV": -2.75, "lower_mark_eV": -4.3, "upper_mark_eV": -1.9}}, "states_at_the_fermi_level_per_eV_per_atom": 0.21, "mean_states_per_eV_per_atom_in_ranges_from_the_fermi_level": {"−1.5 to 0 eV": 0.11, "−0.3 to 0 eV": 0.3, "0 to 0.3 eV": 0.17, "0 to 1.5 eV": 0.035}, "shares_at_the_fermi_level_percent": {"F 2p": 70, "Bi 6s": 28, "the rest": 2}, "states_at_the_fermi_level_per_eV_per_atom_of_its_element": {"Bi 6s": 0.57, "Bi 6p": 0.003, "F 2p": 0.24}}, "structure": {"cell": {"a": 13.117, "b": 8.11, "c": 6.528, "beta": 100.15}, "sites": [["K", "2a", 0, 0, 0], ["K", "4i", 0.2417, 0, 0.4773], ["K", "4i", 0.3587, 0, 0.979], ["Bi", "4h", 0, 0.2515, 0.5], ["F", "4i", 0.073, 0, 0.6494], ["F", "4i", 0.4636, 0, 0.6682], ["F", "8j", 0.1036, 0.2017, 0.2663], ["F", "8j", 0.1485, 0.3063, 0.7137]], "relaxed_in": "r²SCAN", "starting_structure": "a calculated one from the Alexandria database"}, "ground_state": {"method": "r²SCAN", "program": "our DFT code", "energy_above_hull_meV_per_atom": 74, "magnetic_order": "ferromagnetic", "kind_of_order_is_decided_in_this_method": false}, "notes_on_the_results": {"notes": ["Within 1.5 eV of the Fermi level the density of states, per eV and atom and averaged over about 0.1 eV, is highest (0.33) at −0.15 eV. It stays above half of that from −0.53 to +0.18 eV. Within 1.5 eV of the Fermi level it is lowest (0.000) at the upper end of that range.", "The remaining notes are on the crystal's structure and ground state.", "The magnetic order is undecided, since no order with opposed spins was tried.", "By the formula's charges, its Bi has a partly filled s shell, so in the real crystal those ions may split into two valences, and have no moments. In our tests the lowest forms of BaBiO₃, SrBiO₃ and BiO₂ had two Bi sites and no moments."]}, "run_times": {"this_property": ["Our DFT code, r²SCAN single point with density of states (19 atoms, 150 k-points, 10×10×10 k-mesh for the density of states, spin-polarised): 4.8 min on 16 vCPUs (Intel Xeon)."]}}